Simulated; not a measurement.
{"material": "amorphous Si₅₁K₂₈B₁₆Li₅ oxide", "nominal_atomic_percent": {"B": 6.6, "K": 11.55, "Li": 2.06, "O": 58.76, "Si": 21.03}, "how_its_cells_were_made": "The learned potential PET-MAD-S 1.6 cooled 6 melts of about 100 atoms (starting temperature 3800 to 4300 K) at 100 to 120 K/ps, with its pressure corrected to DFT's, to 45% of their starting temperature, and then to 300 K in a few ps. VASP, in r²SCAN+rVV10 without spin, then relaxed each glass's atoms and volume at 0 K. Springs kept the hot anions from pairing. So fast a quench leaves more disorder than a real glass has, and the composition may really crystallise or unmix.", "cell": "Number 5 of 6. One cell's values scatter about the glass's.", "atoms_in_the_cell": {"B": 7, "K": 11, "Li": 2, "O": 59, "Si": 21}, "structure": {"method": "A learned potential's quench, last relaxed in r²SCAN+rVV10 by our DFT code.", "cubic_cell_side_angstrom": 11.239, "positions_angstrom": {"B": [[7.93, 2.54, 6.2], [1.48, 2.52, 7.3], [3.54, 2.86, 1.6], [2.55, 7.1, 1.42], [3.96, 10.37, 8.67], [4.6, 7.85, 2.74], [2.92, 9.27, 4.07]], "K": [[4.18, 5.01, 10.96], [3.9, 9.88, 0.55], [7.59, 4.17, 10.1], [7.88, 10.39, 1.83], [2.47, 4.96, 4.59], [8.63, 8.37, 4.83], [9.42, 2.56, 2.93], [1.06, 0.68, 4.86], [4.53, 2.19, 7.29], [10.46, 5.06, 5.31], [0.86, 8.33, 6.56]], "Li": [[6.47, 4.49, 1.94], [9.85, 9.8, 7.5]], "O": [[8.62, 6.86, 9.78], [7.36, 2.97, 1.34], [1.57, 0.9, 10.3], [7.85, 11.01, 4.67], [4.24, 0.18, 9.67], [3.15, 1.68, 1.04], [8.31, 11.11, 7.25], [10.76, 7.3, 11.13], [1.62, 7.09, 2.42], [4.58, 10.69, 7.37], [7.92, 3.96, 5.82], [1.19, 5.8, 6.73], [9.12, 1.84, 5.65], [5.18, 11.22, 4.91], [0.36, 4.02, 3.16], [5.97, 8.16, 2.25], [0.63, 2.42, 1.03], [6.08, 8.21, 10.87], [7.97, 5.81, 7.64], [6.66, 6.29, 5.43], [3.88, 7.24, 1.61], [3.2, 4.96, 8.29], [2.15, 6.92, 0.11], [4.44, 9.06, 9.1], [2.14, 2.75, 6.19], [6.93, 8.21, 8.32], [1.4, 11.15, 1.55], [9.19, 9.35, 10.27], [9.16, 0.77, 9.55], [0.49, 4.95, 0.61], [10.34, 0.21, 3.01], [2.67, 3.91, 1.79], [0.91, 5.82, 9.37], [5.12, 6.53, 9.03], [6.47, 5.85, 0.83], [1.57, 9.21, 3.86], [5.66, 8.74, 5.68], [7.91, 2.41, 7.69], [5.65, 4.65, 7.23], [10.37, 11.11, 0.43], [11.2, 10.49, 9.08], [4.24, 6.67, 6.48], [1.17, 1.18, 7.69], [11.06, 9.06, 1.99], [4.86, 3.02, 1.93], [5.83, 0.84, 0.49], [5.19, 2.74, 9.97], [4.63, 6.95, 3.9], [3.2, 9.62, 5.38], [3.89, 9.09, 3.13], [8.28, 7.83, 0.98], [10.86, 7.39, 4.15], [6.66, 0.62, 9.21], [6.42, 1.14, 2.99], [10.3, 10.51, 5.8], [9.44, 8.03, 7.41], [2.49, 10.28, 8.55], [1.04, 3.49, 8.21], [6.7, 1.96, 5.61]], "Si": [[0.97, 3.88, 1.73], [5.29, 7.19, 5.33], [9.99, 10.76, 10.15], [7.06, 5.12, 6.52], [4.51, 5.71, 7.77], [7.99, 0.96, 8.41], [0.55, 8.12, 3.13], [4.69, 10.05, 5.92], [6.54, 0.75, 4.56], [5.43, 1.19, 10.13], [6.16, 1.99, 1.61], [1.36, 0.13, 8.89], [6.65, 7.4, 0.95], [5.65, 8.07, 9.31], [8.31, 7.31, 8.23], [1.63, 1.23, 0.62], [11.08, 10.69, 1.87], [9.26, 7.84, 10.9], [0.72, 6.24, 10.9], [1.53, 5.05, 8.06], [9.04, 0.2, 5.77]]}}, "density": {"method": "The volume that VASP's r²SCAN+rVV10 gave after the learned potential's quench.", "known_error": "It was 4% from the measured density (root mean square) in 45 oxide glasses and dense films.", "g_per_cm3": 2.4}, "thermal_conductivity": {"method": "Calculated by the harmonic theory of Allen and Feldman, in r²SCAN+rVV10 without spin, by our plane-wave PAW DFT code. That relaxed the cell's atoms again at its volume, to 0.003 eV/Å, and found its force constants by perturbation theory, at 500 eV and Γ. They were interpolated to 4×4×4 wavevectors, with the long-ranged forces of the Born charges. A mode's diffusivity sums its couplings to the others by the heat flux, and we gave that sum's delta function a Gaussian's standard deviation of 1.4 meV, which is four spacings of the lower half of the modes. The modes have Bose–Einstein statistics, and the structure is frozen at every temperature. Anharmonicity, the long free paths of sound waves, any electrons' heat and a film's interfaces are left out.", "known_error": "It usually reads low, and it failed its check on films. For about 55 bulk oxide glasses at room temperature, it gave a median 0.8 of the measured value, and 0.65 to 1.1 for eight in ten. About a quarter of those were measured as diffusivities, which we multiplied by our own heat capacities. For 19 oxide and nitride films the median was 0.8 too, but that range was 0.5 to 1.6, and it predicted the changes between one laboratory's films no better than assuming none. In–Zn and In–Ga–Zn oxides read 0.45 to 0.75, and no oxide of Hf or Zr could be checked. Other temperatures are nearly unchecked, and the cold values can be much lower still, as Si₃N₄'s was at 100 K.", "at_300_k_w_per_m_k": 0.706, "along_x_y_and_z_at_300_k_w_per_m_k": [0.66, 0.676, 0.783], "by_temperature_w_per_m_k": {"100 K": 0.385, "150 K": 0.508, "200 K": 0.594, "250 K": 0.658, "300 K": 0.706, "400 K": 0.775, "500 K": 0.819, "600 K": 0.848}}, "dielectric_response": {"method": "Perturbation theory in r²SCAN+rVV10 by our DFT code, on a shifted 2×2×2 mesh, with the ions' part from the harmonic modes at Γ. One soft mode can dominate that part in a cell.", "known_error": "These weren't themselves checked against measurements. In 356 oxide cells both constants were a median 2% above those of a method in VASP, whose static constant erred by about 25% against measured oxides. That one was 1.6 to 1.8 times too high for five of nine films with much La or Zr, and only 0.4 to 0.6 of the four highest measured constants, those of Nb₂O₅, SrTa₂O₆, LaLuO₃ and a bismuth borate.", "electronic_dielectric_constant": 2.28, "static_dielectric_constant": 5.33, "mean_born_charges_e": {"B": 2.26, "K": 1.18, "Li": 1.0, "O": -1.63, "Si": 3.11}}, "run_times": ["r²SCAN+rVV10 relaxation, perturbation theory with a field and Allen–Feldman sums in our DFT code (100 atoms): 455 s on 16 vCPUs (AMD EPYC)."]}